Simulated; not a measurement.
{"formula": "C12H15ClN2O2S", "space_group": "P-1", "property": "spin–orbit splittings at the band edges", "method": {"name": "r²SCAN with spin–orbit coupling", "program": "dft", "known_error": "In our tests on 11 semiconductors with no atom heavier than tellurium, r²SCAN's split-off energies were typically 5% under the measured ones (in Carrier and Wei, arXiv:cond-mat/0403409), while its gaps are usually too narrow, and its spin splittings have had only one test against measurement (Sakano et al., arXiv:1205.3005)."}, "notes": ["The bands, and so the gap, were made self-consistent with spin–orbit coupling, with no atom moved.", "The crystal has an inversion, which with time reversal keeps every level twofold, so no band's spins are split.", "Coordinates of k are in the reciprocal axes of the conventional cell.", "The remaining notes are on the crystal's structure and ground state.", "In a crystal of molecules, the gap in r²SCAN+rVV10 was typically 35 to 45% narrower than by G₀W₀ in our tests."], "structure": {"cell": {"a": 7.117, "b": 8.579, "c": 11.458, "alpha": 70.01, "beta": 78.21, "gamma": 71.57}, "sites": [["C", "2i", 0.0453, 0.262, 0.2478], ["C", "2i", 0.1339, 0.2387, 0.4551], ["C", "2i", 0.138, 0.158, 0.3673], ["C", "2i", 0.212, 0.14, 0.5668], ["C", "2i", 0.2203, -0.0188, 0.3928], ["C", "2i", 0.2409, 0.7195, 0.0641], ["C", "2i", 0.2387, 0.896, 0.973], ["C", "2i", 0.2929, 0.9633, 0.5944], ["C", "2i", 0.2958, 0.8847, 0.506], ["C", "2i", 0.3771, 0.5668, 0.3413], ["C", "2i", 0.4185, 0.2906, 0.967], ["C", "2i", 0.4638, 0.5064, 0.2265], ["H", "2i", 0.066, 0.3758, 0.4355], ["H", "2i", 0.1238, 0.7258, 0.1418], ["H", "2i", 0.1414, 0.931, 0.9009], ["H", "2i", 0.1353, 0.291, 0.0284], ["H", "2i", 0.1618, 0.4482, 0.8796], ["H", "2i", 0.2009, 0.9941, 0.0207], ["H", "2i", 0.222, 0.6332, 0.0181], ["H", "2i", 0.2199, 0.9215, 0.3236], ["H", "2i", 0.2195, 0.6355, 0.337], ["H", "2i", 0.3519, 0.8893, 0.6828], ["H", "2i", 0.3546, 0.7464, 0.527], ["H", "2i", 0.3895, 0.4154, 0.2213], ["H", "2i", 0.3773, 0.5579, 0.7708], ["H", "2i", 0.3877, 0.4568, 0.4255], ["H", "2i", 0.4577, 0.6511, 0.3491], ["O", "2i", 0.0261, 0.5786, 0.7686], ["O", "2i", 0.0455, 0.1837, 0.1723], ["N", "2i", 0.228, 0.3457, 0.9537], ["N", "2i", 0.4363, 0.6506, 0.1116], ["S", "2i", 0.4944, 0.8762, 0.9003], ["Cl", "2i", 0.2041, 0.2424, 0.6765]], "relaxed_in": "r²SCAN+rVV10", "starting_structure": "a measured one from the Crystallography Open Database"}, "values": {"r²SCAN_gap_without_the_coupling_eV": 3.9, "r²SCAN_gap_with_the_coupling_eV": 3.9, "valence_top_at": "zone-boundary point k = (0.5, 0, 0)", "conduction_bottom_at": "zone-boundary point k = (0.5, 0, 0.5)", "valence_spin_splitting_meV": 0, "valence_spin_splitting_coefficient_α_eV_Å": 0, "conduction_spin_splitting_meV": 0, "conduction_spin_splitting_coefficient_α_eV_Å": 0}, "ground_state": {"method": "r²SCAN+rVV10", "program": "dft", "energy_above_hull_meV_per_atom": 194, "magnetic_order": "none"}, "notes_on_the_results": {"notes": ["Without the coupling, neither edge is a threefold level that lies clear of the other bands, so no split-off energy is given.", "The remaining notes are on the crystal's structure and ground state.", "Its volume ends 8% smaller than in the measured structure from which it began. The calculation leaves out thermal and zero-point expansion."]}, "run_times": {"this_property": ["r²SCAN single point, 2 runs (66 atoms): 7 s (18 k-points) and 19 s (72 k-points) on 16 vCPUs (AMD EPYC).", "r²SCAN single point with band energies, 3 runs (66 atoms, 18 k-points): from 17 s (bands at 30 k-points) to 30 s (bands at 94 k-points) on 16 vCPUs, summing to 70 s.", "r²SCAN+SOC single point with band energies (66 atoms, 18 k-points, with a search for the band edges over many further k-points): 32 s on 16 vCPUs (AMD EPYC).", "Together these used 34 vCPU-minutes."]}}